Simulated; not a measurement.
{"formula": "Cs2CuF4", "space_group": "Cmce", "property": "lattice thermal conductivity", "of": {"temperature_K": 300}, "method": {"name": "the phonons' Boltzmann equation with three-phonon, four-phonon and isotope scattering but none by spins, and wave-like tunnelling between branches, on forces from r²SCAN", "program": "The DFT code, phono3py 4.13 and FourPhonon 1.3, with our own scripts for the force constants", "known_error": "In our test of r²SCAN near 300 K on 7 crystals with such strongly damped phonons, it was typically a factor of 1.4 from the measured value, and mostly too low. None of those was a metal or a magnet, or held hydrogen."}, "notes": ["The crystal is taken as perfectly ordered, and any mixing of its elements on one kind of site, as in a solid solution, would usually lower the conductivity, and greatly if their masses differ widely.", "The conductivity is a mean over directions, for the perfect lattice as it is at 0 K, whether or not that survives to this temperature.", "The force constants were fitted to the forces in 100 randomly displaced supercells, with Born charges found by perturbation theory with PBEsol+U, on the crystal as relaxed in that, with a U of 7 eV on Cu.", "The forces are those of the ferromagnetic state that was calculated, at 0 K. Heat that the spins carry is left out, and so is their scattering of phonons. That scattering would lower the lattice's part, above all where the spins are disordered. In our test at 300 K, MnF₂, MnO and MnTe, and NiO and Fe₂O₃ with a U, came out at 0.7 to 1.4 times their measured conductivities, but Cr₂O₃ at 3.4 times.", "The strongest bonds set the cubic forces' share, which says little of a loosely held atom.", "The carriers' medians are weighted by the heat that each mode carries, and that of the free path needn't be the product of the other two. These medians follow whichever modes still carry the heat, so more scattering can raise them.", "Branches are counted from the lowest at each wavevector.", "The phonons' mesh has 486 wavevectors, and a listed mode's share of the heat is that of all its equivalent wavevectors together. The modes nearest Γ also stand for the longer waves that the mesh misses, so their shares, and those of the lowest frequencies, depend on the mesh. The four-phonon rates are sampled at random, so the lifetime and share of a mode that is scattered mostly that way can be far off.", "Tunnelling between branches is in the conductivity, and is left out of the shares of the heat and of the medians.", "An element's sites are numbered in the order in which the structure lists them.", "The heat capacity and the diffusivity too are the vibrations' alone.", "Wavevectors q are in the reciprocal axes of the conventional cell.", "The remaining notes are on the crystal's structure and ground state.", "r²SCAN can choose the wrong magnetic order, or give one to a crystal that really has none."], "caution": "Some of these results are doubtful; see the notes after them.", "structure": {"cell": {"a": 14.016, "b": 6.243, "c": 6.243}, "sites": [["Cs", "8d", 0.3556, 0, 0], ["Cu", "4a", 0, 0, 0], ["F", "8d", 0.1368, 0, 0], ["F", "8f", 0, 0.2158, 0.2158]], "relaxed_in": "r²SCAN", "starting_structure": "a guess, made by putting other elements into another crystal's structure, and relaxing or resizing it with learned potentials"}, "values": {"conductivity_W_per_m_K": 1.3, "conductivity_by_axis_W_per_m_K": {"a": 1.0, "b": 1.4, "c": 1.4}, "isotopically_pure_conductivity_W_per_m_K": 1.3, "conductivity_in_100_nm_grains_W_per_m_K": 1.0, "conductivity_by_axis_within_one_100_nm_grain_W_per_m_K": {"a": 0.73, "b": 1.2, "c": 1.2}, "frequency_below_which_heat_is_carried_in_100_nm_grains_cm-1": {"50%": 35, "90%": 244}, "percent_of_heat_by_the_lowest_three_branches_in_100_nm_grains": 70, "lattice_thermal_diffusivity_mm2_per_s": 0.67, "isochoric_heat_capacity_MJ_per_m3_K": 1.94, "heat_carriers": {"median_free_path_nm": 16, "median_speed_km_per_s": 1.5, "median_lifetime_ps": 10, "percent_of_heat_capacity_that_carries_half_the_heat": 1.0}, "frequency_below_which_heat_is_carried_cm-1": {"50%": 29, "90%": 116}, "percent_of_heat_by_frequency_cm-1": {"0 to 50": 76, "50 to 100": 13, "100 to 150": 2, "150 to 200": 1, "200 to 250": 2, "250 to 300": 3, "over 300": 4}, "percent_of_heat_by_branch": {"1": 32, "2": 24, "3": 20, "4": 3, "5": 1, "6": 1, "7 to 42": 19}, "modes_that_carry_the_most_heat": [{"branch": 2, "at": "q = (1/3, 0, 0)", "equivalent_wavevectors": 2, "frequency_cm-1": 10, "speed_km_per_s": 1.2, "lifetime_ps": 170, "percent_of_heat": 3.0}, {"branch": 3, "at": "q = (1/3, 1/9, 1/9)", "equivalent_wavevectors": 8, "frequency_cm-1": 32, "speed_km_per_s": 2.5, "lifetime_ps": 13, "percent_of_heat": 2.5}, {"branch": 3, "at": "q = (0, 1/9, 1/9)", "equivalent_wavevectors": 4, "frequency_cm-1": 24, "speed_km_per_s": 2.7, "lifetime_ps": 22, "percent_of_heat": 2.5}, {"branch": 1, "at": "q = (1/3, 0, 0)", "equivalent_wavevectors": 2, "frequency_cm-1": 10, "speed_km_per_s": 1.2, "lifetime_ps": 140, "percent_of_heat": 2.4}, {"branch": 3, "at": "q = (1/3, 0, 0)", "equivalent_wavevectors": 2, "frequency_cm-1": 27, "speed_km_per_s": 3.2, "lifetime_ps": 17, "percent_of_heat": 2.2}, {"branch": 1, "at": "q = (0, 0, 1/9)", "equivalent_wavevectors": 2, "frequency_cm-1": 8, "speed_km_per_s": 1.4, "lifetime_ps": 130, "percent_of_heat": 2.1}, {"branch": 1, "at": "q = (0, 1/9, 1/9)", "equivalent_wavevectors": 4, "frequency_cm-1": 11, "speed_km_per_s": 1.5, "lifetime_ps": 58, "percent_of_heat": 2.1}, {"branch": 1, "at": "q = (0, 1/9, 0)", "equivalent_wavevectors": 2, "frequency_cm-1": 8, "speed_km_per_s": 1.4, "lifetime_ps": 120, "percent_of_heat": 2.0}], "heat_capacity_weighted_anharmonic_linewidth_percent_of_frequency": 5.1, "cubic_forces_at_classical_thermal_displacements_percent_of_harmonic": 26, "four_phonon_percent_of_heat_carrying_phonons_scattering": 17, "tunnelling_percent_of_conductivity": 11}, "ground_state": {"method": "r²SCAN", "program": "dft", "energy_above_hull_meV_per_atom": 0, "magnetic_order": "ferromagnetic", "kind_of_order_is_decided_in_this_method": false}, "notes_on_the_results": {"notes": ["The conductivity would be 23% higher without four-phonon scattering, and 1% higher in the relaxation-time approximation.", "Our own correction for the longest sound waves, which phono3py's mesh samples poorly, gives 12% of the conductivity.", "The grains' walls are taken to scatter every phonon. The conductivity in grains includes 0.14 W/(m K) of tunnelling, which was calculated again with the walls' scattering added to the modes' widths. The values by axis within one grain include tunnelling.", "Tunnelling isn't calculated again for the mean values without four-phonon scattering and with one isotope of each element, but is held at 0.14 W/(m K).", "By the fitted force constants, the lowest optical mode at Γ is 48 cm⁻¹, moving the atoms mostly along b, with 71% of its kinetic energy on Cs, 18% on Cu and 11% on F; and the lowest mode of the waves that double the cell, at the zone-boundary point q = (1, 0, 0), is 22 cm⁻¹, with 63% of its kinetic energy on Cs, 20% on F (10% on F2) and 17% on Cu. Under 40 cm⁻¹ the fit can be off by tens of cm⁻¹, and can hide a weak instability. A mode can be low because its atoms are heavy, so these shares needn't show which atom is held most loosely.", "At 300 K its phonons are strongly damped. Heat then also shifts their frequencies, which is left out, and can change the value by a third or more.", "A separate calculation of its harmonic spectrum, by frozen waves, found no imaginary mode at its own wavevectors.", "The remaining notes are on the crystal's structure and ground state.", "The magnetic order is undecided, since the lowest states are too close to rank with confidence.", "Without a U, the gap in r²SCAN of a compound with moments on an open d shell can be several times too narrow."]}, "run_times": {"this_property": ["Drawing of randomly displaced supercells: 1 s on 4 vCPUs (AMD EPYC).", "r²SCAN single point, 104 runs (spin-polarised): from 5 s (42 atoms, 4 k-points) to 50 s (70 atoms, 4 k-points) on 16 vCPUs, summing to 28 min.", "PBEsol+U single point, 5 runs (14 atoms, spin-polarised): from 6 s (3×3×3 k-mesh, light settings) to 19 s (144 k-points) on 4 vCPUs (AMD EPYC), summing to 47 s.", "PBEsol+U search for the lowest filling of the orbitals, 2 runs (14 atoms, spin-polarised, light settings): 7 s (3×3×3 k-mesh) and 37 s (15 k-points) on 4 vCPUs (AMD EPYC).", "PBEsol+U relaxation (14 atoms, 36 k-points, spin-polarised, 5 steps): 17 s on 4 vCPUs (AMD EPYC).", "PBEsol+U single point with band energies, 3 runs (14 atoms, 144 k-points, spin-polarised): from 10 s (bands at 56 k-points) to 29 s (bands at 64 k-points) on 16 vCPUs, summing to 52 s.", "PBEsol+U DFPT permittivity and Born charges with their ground state (14 atoms, 36 k-points, further k-points of its own for the field's response, spin-polarised): 33 s on 16 vCPUs (Intel Xeon).", "phono3py and FourPhonon, phonon Boltzmann transport with three-phonon scattering and randomly sampled four-phonon processes, after a fit of force constants to given forces (14 atoms, 486 three-phonon q-points): 3.6 min on 16 vCPUs (AMD EPYC).", "Together these used 9.0 vCPU-hours."]}}